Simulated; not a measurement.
{"material": "amorphous Sb₃₁Te₆₂Se₇", "family": "infrared chalcogenide glasses", "design": {"base": "Te", "second": "Se", "second_percent": 7, "third": "Sb", "third_percent": 31, "fourth": null, "fourth_percent": 0}, "nominal_atomic_percent": {"Sb": 31.0, "Se": 7.0, "Te": 62.0}, "method": "One cell of this glass, which learned potentials quenched from the melt and DFT then relaxed. One cell's values scatter about the glass's. The melts were cooled under a load, which was chosen to bring six trial glasses near their measured densities. So fast a quench leaves more disorder than a real glass has, and the composition may really crystallise or unmix. VASP then calculated the cells in r²SCAN+rVV10 at one k-point, without spin. A cell counts as relaxed if no force is over 0.15 eV/Å. A learned potential proposes how the ions follow a strain or a field, and directions in which it slides are pinned. That can leave one cell's modulus a fifth too high. The moduli are Voigt's averages, an upper bound. Neighbours are counted within 0.4 Å of the sum of their covalent radii but not across four-membered rings, and their means are over the atoms. The mean bond length averages each kind of bond's median. The formation energy is from the elements' crystals and molecules, whose runs had their own cutoff and k-meshes, with no correction. The electrons' responses are plain r²SCAN's. The spectrum is of independent electrons on a finer mesh, with the empty bands raised by HSE06's shift. Tauc's line is fitted where α is 100,000 to 400,000 per cm. The index is at 1550 nm, from that spectrum alone. The index leaves out the defects' absorption, below the Tauc gap or under 0.25 eV in r²SCAN. A nearly gapless cell's index can be a fifth from the others'.", "check_against_measurements": {"summary": "Against measurements on chalcogenide films and glasses, this method's mean error, and its root-mean-square error in a change, were: density 3% low and 4% (32 cases, and 1 with no value); Young's modulus 14% low and 20% (32 cases); index 7% high and 11% (18 cases); dielectric constant κ 4% high and 24% (8 cases, and 2 with no value); Tauc gap 22% low and 29% (27 cases). Over amorphous materials of all sorts, they were 1% high and 2% for 50 bond lengths, and 1% high and 13% for 53 coordination numbers. Between like materials the Tauc gap did no better than predicting no change. There were too few cases to judge dielectric constant κ. No formation energy or thermal conductivity was compared.", "properties": {"density": {"bar": "met", "least_change_taken_as_resolved": "10%"}, "Young's modulus": {"bar": "missed, with an error in a change of 20%, against a bar of 13% and 44% for predicting no change", "least_change_taken_as_resolved": "22%"}, "refractive index": {"bar": "missed, with an error in a change of 11%, against a bar of 3.5% and 22% for predicting no change", "least_change_taken_as_resolved": "13%"}, "mean bond length": {"bar": "missed, with an error in a change of 2.7% among films, against a bar of 2% and 22% for predicting no change", "least_change_taken_as_resolved": "4%"}, "mean coordination number": {"bar": "missed, with an error in a change of 13% (15% among films), against a bar of 10% and 69% for predicting no change", "least_change_taken_as_resolved": "17%"}}, "failed": {"Tauc gap, between like materials": "an error in a change of 29%, against a bar of 9% and 24% for predicting no change"}}, "atoms_in_the_cell": {"Sb": 32, "Se": 7, "Te": 64}, "density_g_per_cm3": 5.813, "youngs_modulus_gpa": 19.346, "mean_coordination": 2.524, "mean_bond_length_angstrom": 2.864, "formation_energy_ev_per_atom": 0.004, "bulk_modulus_gpa": 15.977, "shear_modulus_gpa": 7.451, "failures": [], "structure_from_the_learned_potential": {"cubic_cell_side_angstrom": 15.125, "positions_angstrom": {"Sb": [[3.869, 1.223, 14.853], [8.923, 4.545, 0.487], [3.538, 2.136, 3.928], [8.573, 11.751, 0.793], [5.591, 8.79, 5.369], [8.302, 4.596, 11.581], [13.94, 13.723, 7.565], [9.1, 8.299, 2.892], [1.158, 10.048, 2.294], [4.302, 13.155, 2.79], [8.578, 8.255, 13.5], [7.628, 8.431, 9.619], [13.691, 11.594, 2.324], [11.64, 0.564, 10.349], [6.985, 1.711, 5.136], [11.001, 2.181, 3.231], [13.453, 8.346, 6.166], [14.456, 2.849, 8.316], [5.035, 5.514, 14.072], [5.584, 5.295, 3.329], [13.239, 6.668, 9.816], [10.768, 11.659, 5.436], [2.527, 13.585, 7.98], [1.136, 5.374, 5.893], [3.549, 9.632, 8.9], [1.365, 4.276, 13.606], [0.345, 12.757, 11.351], [5.111, 9.302, 0.975], [7.565, 15.082, 12.256], [0.042, 3.165, 2.476], [0.004, 8.815, 12.364], [6.775, 12.395, 9.492]], "Se": [[13.448, 1.898, 4.01], [9.567, 9.201, 11.219], [12.737, 7.573, 12.251], [8.152, 10.68, 8.073], [4.832, 0.2, 5.113], [6.769, 6.722, 11.935], [10.823, 12.125, 2.921]], "Te": [[14.203, 3.817, 11.035], [13.184, 7.57, 0.25], [10.175, 4.429, 4.758], [14.267, 0.871, 14.782], [12.568, 9.21, 8.661], [7.017, 10.653, 2.972], [1.173, 8.203, 6.432], [8.883, 1.374, 10.136], [10.369, 5.83, 13.513], [1.226, 1.946, 5.537], [0.487, 11.618, 8.516], [8.758, 12.597, 11.704], [6.927, 3.115, 13.799], [1.431, 13.785, 5.093], [8.098, 14.559, 7.788], [9.265, 0.75, 14.367], [11.628, 2.189, 8.04], [4.873, 1.084, 10.278], [0.124, 5.84, 3.25], [5.498, 10.013, 10.911], [3.087, 4.293, 0.789], [3.256, 1.821, 8.064], [13.541, 3.657, 0.226], [6.659, 10.664, 14.021], [7.552, 6.714, 4.898], [10.973, 5.913, 2.557], [4.851, 13.826, 13.781], [13.577, 5.215, 6.759], [2.126, 11.049, 4.737], [7.193, 6.773, 0.92], [2.27, 10.749, 12.012], [10.522, 0.531, 5.533], [0.95, 7.535, 14.772], [11.031, 13.652, 14.31], [0.892, 7.27, 10.128], [2.359, 15.093, 1.881], [12.348, 14.759, 1.364], [1.726, 1.485, 12.98], [9.643, 6.035, 9.063], [4.793, 4.076, 5.805], [12.684, 11.822, 11.371], [11.784, 2.951, 12.011], [5.973, 4.022, 9.733], [4.818, 7.373, 7.733], [3.202, 11.447, 0.697], [3.671, 7.824, 3.567], [10.104, 8.918, 5.604], [0.382, 13.254, 14.342], [8.468, 14.642, 3.764], [3.709, 8.113, 13.781], [3.499, 4.978, 11.747], [4.594, 11.759, 7.214], [7.711, 12.671, 5.639], [6.791, 2.732, 2.495], [13.303, 8.804, 2.751], [7.899, 4.372, 7.745], [13.657, 11.202, 5.368], [3.545, 13.712, 10.898], [11.585, 12.827, 8.949], [13.663, 11.169, 14.493], [6.292, 14.303, 1.096], [2.041, 4.165, 8.982], [10.418, 9.657, 0.261], [14.914, 0.248, 9.705]]}}, "structure_relaxed_by_dft": {"cubic_cell_side_angstrom": 15.332, "positions_angstrom": {"Sb": [[3.872, 1.326, 15.242], [9.311, 4.719, 0.733], [3.36, 2.215, 4.137], [8.862, 11.937, 0.766], [5.659, 9.016, 5.351], [8.475, 4.579, 11.981], [13.992, 13.621, 7.438], [9.262, 8.443, 2.903], [1.373, 10.321, 2.225], [4.345, 13.502, 2.772], [8.736, 8.318, 13.792], [7.913, 8.525, 9.822], [14.157, 11.754, 2.009], [11.658, 0.401, 10.448], [6.936, 1.678, 5.297], [11.093, 2.267, 3.553], [13.452, 8.595, 6.199], [14.757, 3.026, 8.695], [5.251, 5.576, 14.253], [5.635, 5.36, 3.402], [13.441, 6.88, 9.986], [10.685, 11.927, 5.366], [2.373, 13.806, 8.218], [1.119, 5.73, 5.995], [3.434, 9.707, 8.826], [1.383, 4.225, 13.776], [0.011, 12.764, 11.207], [5.318, 9.378, 0.945], [7.662, 15.169, 12.39], [15.266, 3.217, 2.642], [0.275, 8.75, 12.569], [6.841, 12.428, 9.653]], "Se": [[13.57, 2.005, 4.254], [9.793, 9.214, 11.471], [13.165, 8.032, 12.403], [8.207, 10.663, 8.266], [4.72, 0.196, 5.123], [6.857, 6.703, 12.279], [10.817, 12.424, 2.837]], "Te": [[14.249, 3.919, 11.409], [13.327, 7.523, 0.419], [10.302, 4.618, 4.908], [14.487, 0.89, 15.106], [12.8, 9.392, 8.791], [7.262, 10.704, 2.877], [1.018, 8.557, 6.27], [8.917, 1.244, 10.186], [10.574, 5.828, 13.801], [1.179, 1.846, 5.93], [0.413, 11.601, 8.377], [8.872, 12.707, 11.782], [7.137, 3.117, 14.038], [1.242, 14.207, 5.239], [8.071, 14.55, 7.915], [9.434, 0.714, 14.403], [11.783, 2.116, 8.198], [5.394, 1.626, 10.303], [15.322, 5.94, 3.401], [5.242, 9.889, 11.03], [3.099, 4.089, 0.778], [3.407, 1.712, 8.248], [13.717, 3.585, 0.327], [6.894, 10.614, 14.124], [7.59, 6.908, 4.938], [11.282, 5.975, 2.618], [5.214, 13.761, 14.128], [13.877, 5.259, 7.111], [2.442, 11.634, 4.471], [7.369, 6.866, 0.998], [3.202, 11.519, 12.085], [10.489, 0.668, 5.876], [0.895, 7.438, 15.093], [11.243, 13.828, 14.469], [0.94, 7.111, 10.24], [2.276, 15.254, 1.895], [12.533, 14.922, 1.329], [1.912, 1.443, 13.187], [9.672, 6.293, 9.083], [4.695, 4.133, 5.859], [12.606, 12.052, 11.348], [11.845, 2.785, 12.185], [6.048, 4.291, 9.89], [4.813, 7.553, 7.649], [3.434, 11.64, 0.643], [3.84, 8.016, 3.483], [10.135, 9.189, 5.69], [0.448, 13.47, 14.143], [8.414, 14.914, 3.906], [3.69, 8.095, 14.147], [3.549, 5.1, 12.0], [4.5, 11.955, 7.398], [7.622, 12.826, 5.611], [6.959, 2.801, 2.709], [13.506, 9.079, 2.707], [7.985, 4.548, 7.821], [13.624, 11.319, 5.274], [3.526, 14.016, 10.984], [11.563, 12.878, 8.874], [14.024, 11.341, 14.508], [6.588, 14.533, 1.05], [2.098, 4.048, 9.252], [10.615, 9.746, 0.231], [15.026, 15.218, 9.75]]}}, "run_times": ["melt and quench on a learned NEP in LAMMPS, and an anneal on PET-MAD-S 1.6, 6 runs (97 to 103 atoms): 1,046 to 1,377 s each on 4 vCPUs (AMD EPYC).", "r²SCAN+rVV10 relaxation in VASP, 6 runs (97 to 103 atoms): 1,123 to 2,429 s each on 16 vCPUs (AMD EPYC, Intel Xeon).", "r²SCAN response to a field in VASP, with no result, 3 runs: 156 to 243 s each on 16 vCPUs (AMD EPYC, Intel Xeon).", "r²SCAN+rVV10 elastic constants in VASP, 6 runs (97 to 103 atoms): 814 to 1,641 s each on 16 vCPUs (AMD EPYC, Intel Xeon).", "HSE06 levels in VASP, 4 runs (97 to 103 atoms): 242 to 319 s each on 16 vCPUs (AMD EPYC).", "r²SCAN optical spectrum in VASP, 4 runs (97 to 103 atoms): 439 to 932 s each on 16 vCPUs (AMD EPYC, Intel Xeon).", "r²SCAN response to a field in VASP (103 atoms): 10,615 s on 16 vCPUs (AMD EPYC)."]}